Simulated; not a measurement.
{"formula": "BaScGe", "space_group": "P4/nmm", "property": "optical response and colour of a metal", "method": {"name": "r²SCAN", "program": "dft", "known_error": "In our tests on 21 metals, its reflectance near 633 nm missed the measured one by 4 percentage points in the median, but by 19 to 28 in copper, TiN and AuAl₂, and in an earlier test by 38 in VN."}, "notes": ["The spectrum is that of independent particles, without local fields or spin–orbit coupling. The free electrons' damping isn't calculated, but taken as 0.1 eV. The transitions between bands are smeared by 0.1 eV, and their lifetimes, which would smooth peaks and dips, are left out.", "A reflectance is a flat surface's at normal incidence, and the colour is that of its mirror reflection in daylight. They and ε are means over polarisations. The film is free-standing and has that mean ε, and the sunlight is AM1.5G. The sphere is far smaller than the wavelength, and a value for a range is a mean over photon energy. The dip is the lowest clear local minimum from 390 to 750 nm, and its place is only rough.", "These are the figures of the magnetic order that is given, and can change much with that order. The plasma energy and colour can be far off if the moments are false.", "The lowest plasmon is taken as the first energy at which ε₁ rises through zero with an ε₂ under 2, or under 5 if that zero is sharp. The strongest peak of energy loss can lie far higher. Over 8 eV ε₁ often grazes zero, so the plasmon can be many eV wide, and another zero could have counted. Its energy hasn't been tested against measurement.", "The remaining notes are on the crystal's structure and ground state.", "r²SCAN can give a metal moments that are too large, or that the real one lacks, and can choose the wrong order."], "values": {"unscreened_plasma_energy_of_free_electrons_eV": 1.91, "least_unscreened_plasma_energy_over_polarisations_eV": 1.81, "polarisation_of_plasmon_and_onset": "none, as they are those of the mean ε", "lowest_plasmon_eV": 10.56, "interband_onset_eV": null, "reflectance_percent": {"450 nm": 44, "550 nm": 43, "633 nm": 41, "650 nm": 40}, "permittivity_at_633_nm": {"ε1": 13, "ε2": 12}, "dip_in_reflectance": {"wavelength_nm": 420, "reflectance_percent": 39}, "interband_ε2": {"0.5 eV": 23, "0.75 eV": 14, "1 eV": 9.5, "1.25 eV": 7.9, "1.5 eV": 7.0, "2 eV": 13, "3 eV": 11, "5 eV": 6.3}, "colour_CIELAB": {"L*": 72, "a*": -1, "b*": 0, "C*": 1}, "sunlight_absorbed_by_an_opaque_piece_percent": 60, "daylight_through_a_10_nm_film_percent": 30, "width_of_hyperbolic_range_eV": 0.0, "absorption_of_a_small_sphere_in_water_um2_per_um3": {"400 to 700 nm": 13, "700 to 1350 nm": 5.5}, "mean_interband_ε2_from_800_to_2500_nm": 11}, "structure": {"origin_choice": 2, "cell": {"a": 4.827, "c": 7.65}, "sites": [["Ba", "2c", 0.25, 0.25, 0.3575], ["Sc", "2a", 0.75, 0.25, 0], ["Ge", "2c", 0.25, 0.25, 0.8151]], "relaxed_in": "r²SCAN", "starting_structure": "a calculated one from the Alexandria database"}, "ground_state": {"method": "r²SCAN", "program": "dft", "energy_above_hull_meV_per_atom": 40, "magnetic_order": "ferromagnetic"}, "notes_on_the_results": {"notes": ["The free electrons' plasma energy is 1.91 eV (2.0 across c and 1.8 along c). The mean ε₁ first rises through zero at 0.65 eV, but with an ε₂ of 19 that is too damped to count as a plasmon. The lowest zero that is sharp, or has little loss, is the plasmon at 10.56 eV.", "Up to 8 eV, the mean ε₂ of the transitions between bands has a local peak of 15 at 2.2 eV. It is already over 1 at 0.3 eV, the lowest energy that is looked at, so no onset is given. A clear window, in which it stays under 1 just above the plasmon, is looked for only where the plasmon lies under 5 eV.", "At 633 nm, depending on the polarisation, it reflects 40% across c and 44% along c, a contrast of 4 points.", "Between 0.5 and 5 eV, a small sphere of it in water absorbs with its most prominent peak at 0.85 eV, where its cross-section for each volume is 6.9 μm² per μm³ and ε is 0.72 + 8.6i for the polarisation that absorbs most. By 5 eV that cross-section has risen further, to 72. The sphere's plasmon needs ε₁ near −3.5 and a small ε₂.", "From 4.62 eV to 5.16 eV, ε₁ is negative for one polarisation and positive for another, and that is the widest of several such stretches. But to count as hyperbolic it has to be larger in size than ε₂ in both, and no such range is 0.05 eV wide. Within that stretch it comes nearest at 4.96 eV, where ε is −1.5 + 6.0i across c and 0.78 + 6.8i along c."]}, "run_times": {"this_property": ["r²SCAN single point with independent-particle optics (6 atoms, 512 k-points, 105 bands, k·p interpolation between the k-points, spin-polarised): 2.3 min on 4 vCPUs (AMD EPYC)."]}}